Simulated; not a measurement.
{"material": "amorphous InGaZnO₄", "defect": "interstitial Al", "method": "These results are calculated by density functional theory, in the hybrid HSE06 unless a key names another functional. The film is modelled by 6 periodic cells, with no surface, which were chosen from 8 for a low energy and a wide gap. First the learned potential PET-MAD-S 1.6 quenched them from the melt at about 60 K/ps, with springs to keep hot anions from pairing. r²SCAN then aged each by keeping whichever of over 100 local disturbances lowered it, and r²SCAN+rVV10 relaxed it to zero stress. Plain r²SCAN then relaxed its atoms once more. Each site is a random hollow of a cell. The film only relaxes about the defect, and isn't melted or annealed with it, so an impurity that was there during growth may be bonded otherwise. The search can move the defect by a bond or more, and to another place at each charge. Our plane-wave PAW DFT code relaxed each charge at fixed volume and spin, first in r²SCAN (500 eV) from distorted starts and from the neighbouring charges' structures, and then in HSE06 (450 eV) from the best of those, at the k-point (¼, ¼, ¼), with Γ too for the band edges. Spin–orbit coupling and zero-point motion are left out. Charged cells have Kumagai and Oba's correction, and vertical levels that of Gake et al., both in our own code, with the film's dielectric constants from perturbation theory in r²SCAN, at Γ in one to three of its cells.", "known_error": "In our tests, mostly on vacancies, H and main-group guests in oxides and nitrides, a site's thermodynamic level in HSE06 moved by 0.05 eV in VASP at the same structures (root mean square), by 0.2 in a cell four times as large, and by 0.2 with 60% more starts, which moved a mean of six sites by 0.1. Most hardly moved, and a few by 1 eV or more. Those starts moved HSE06's vertical levels by 0.4 eV, and formation energies in both HSE06 and r²SCAN by 0.2, apart from two sites in Si₃N₄. Where we compared them, HSE06's gaps of such cells lay from about 1.5 eV under measured ones (SiO₂ and AlN) to about 1 over (Nb₂O₅), so whether a level near an edge is in a real film's gap isn't settled.", "check_against_measurements": "In HSE06, eleven vertical levels in amorphous oxides were 0.9 eV from measured absorption, photoemission and detrapping energies (root mean square), which misses our bar of 0.6, though an absorption also has the attraction that these leave out. The error in a change was 1.2 eV, against 2.1 for predicting none. HSE06's thermodynamic levels in two silicate glasses failed against redox potentials in melts: under 80% of pairs were in order, and changes were worse than predicting none. A melt compensates each charge and these cells don't, and the errors follow the defect's charge, by about 1 eV for each unit.", "definitions": "A level is the Fermi level at which two relaxed charges are equal in energy, whatever barrier lies between them. A vertical level keeps the atoms of its first charge, and has no attraction between electron and hole. Each method's edges are its own highest filled and lowest empty levels of the same cell with nothing added. They can be tail states, and they and the film's own traps can lie on the miscoordinated atoms that a fast quench leaves. U is the level at which a charge gains an electron less that at which it loses one. It is given only at sites where every carrier is on or beside the defect, and the spin on the Al changes in both steps with no bond between anions made or broken, so its mean needn't be the difference of the mean levels. A carrier counts as spread if under about half of it lies in a sphere of 15 atoms' volume. So small a cell can't hold a shallow, hydrogen-like state. A state with no unpaired electron is spin-restricted. Each method has its own state of each charge, which is the lowest that it found, except that one with a spread carrier has to be 0.7 eV lower to count, and one with a carrier trapped elsewhere 0.5 eV. Charges that weren't tried can be lower, as the film itself can trap further carriers. A bond is any contact within 0.45 Å of the covalent radii's sum that no third atom bridges at over 80°. Formation energies have the Fermi level at the method's own valence edge, and exchange atoms with fcc Al. They leave out what the glass itself gained, where undoing the defect shows a gain. If the Al held all the change, its formal valence would be the charge. An atom's spin or share is that in its Voronoi cell.", "charges_tried": ["+3", "+2", "+1"], "site": "4 of 6", "place_angstrom": [3.06, 4.38, 3.92], "the_host_cells_atoms_by_number_of_bonds_in_r2scan": {"Ga": {"4": 9, "5": 5, "6": 1}, "In": {"5": 5, "6": 10}, "O": {"3": 24, "4": 36}, "Zn": {"4": 11, "5": 4}}, "structure_before_relaxing_made_from_the_r2scan_host": {"lattice_angstrom": [[10.903, -0.011, -0.027], [-0.012, 10.698, -0.102], [-0.027, -0.1, 10.955]], "positions_angstrom": {"Ga1": [5.69, 5.49, 4.15], "Ga2": [9.83, 1.01, 4.79], "Ga3": [9.52, 4.23, 11.1], "Ga4": [4.11, -0.54, 3.29], "Ga5": [3.78, 9.61, 0.17], "Ga6": [2.34, 6.7, 9.95], "Ga7": [9.78, 8.36, 5.24], "Ga8": [8.16, 7.44, -0.08], "Ga9": [10.02, 4.22, 5.88], "Ga10": [1.46, 1.82, 6.13], "Ga11": [1.55, 4.39, 7.52], "Ga12": [-0.01, 6.71, 0.47], "Ga13": [7.14, 2.9, 5.71], "Ga14": [5.01, 8.21, 5.47], "Ga15": [5.27, 1.11, 8.09], "In16": [8.59, 1.51, 8.51], "In17": [2.72, 9.09, 8.07], "In18": [6.26, 4.55, 12.26], "In19": [7.21, 10.22, 10.59], "In20": [3.75, 6.66, 1.92], "In21": [1.58, 0.93, 1.96], "In22": [7.14, 10.53, 5.3], "In23": [9.68, 1.56, 0.81], "In24": [7.26, 4.57, 8.95], "In25": [11.16, 9.44, 10.3], "In26": [0.88, 8.36, 2.6], "In27": [9.12, 5.59, 3.28], "In28": [4.13, 5.8, 7.1], "In29": [4.2, 4.17, -1.23], "In30": [3.87, 2.98, 3.33], "O31": [9.85, 7.59, 10.16], "O32": [3.21, 2.49, 10.66], "O33": [10.76, 5.06, 7.33], "O34": [8.02, 0.63, 1.49], "O35": [9.54, 3.87, 1.92], "O36": [7.96, 1.67, 4.49], "O37": [6.08, 3.6, 10.45], "O38": [9.01, 0.54, 6.68], "O39": [3.69, 0.23, 8.37], "O40": [5.23, 7.38, 3.78], "O41": [9.3, 10.7, 9.89], "O42": [10.69, 9.85, 1.39], "O43": [1.63, 2.57, 7.81], "O44": [3.7, 7.79, 6.78], "O45": [4.45, 4.93, 2.85], "O46": [3.91, 9.66, 4.97], "O47": [2.21, 10.51, 0.02], "O48": [7.72, 8.63, 1.25], "O49": [5.56, 3.63, 4.93], "O50": [2.52, 4.99, 6.0], "O51": [9.61, 8.48, 7.1], "O52": [2.04, 9.99, 3.12], "O53": [8.32, 4.37, 5.25], "O54": [5.74, 2.71, 2.07], "O55": [2.07, 6.73, 3.03], "O56": [0.3, 5.04, -0.19], "O57": [-0.04, 4.95, 4.36], "O58": [3.71, 8.11, 9.82], "O59": [3.05, 5.4, 11.16], "O60": [10.59, 1.43, 3.07], "O61": [8.25, 6.23, 7.98], "O62": [0.65, 8.06, 4.85], "O63": [8.11, 5.48, 10.88], "O64": [6.79, 0.59, 8.94], "O65": [1.24, 7.59, 8.7], "O66": [5.65, 6.68, 0.85], "O67": [0.68, 2.01, 0.3], "O68": [3.73, 1.06, 2.41], "O69": [1.96, 3.17, 2.44], "O70": [5.79, 6.15, 5.9], "O71": [6.55, 8.85, 6.33], "O72": [7.79, 3.18, 7.49], "O73": [5.41, 5.67, 8.77], "O74": [10.7, 2.55, 5.58], "O75": [2.7, 5.26, 8.66], "O76": [1.02, 10.36, 8.58], "O77": [4.71, 2.93, 8.02], "O78": [8.9, 2.84, 10.13], "O79": [7.13, 5.43, 2.98], "O80": [0.73, 0.15, 5.84], "O81": [7.06, 8.27, 9.62], "O82": [9.15, 9.87, 4.26], "O83": [2.93, 2.13, 5.09], "O84": [6.08, 10.27, 3.39], "O85": [8.66, 7.05, 4.75], "O86": [10.09, 7.01, 2.05], "O87": [5.94, 1.32, 6.31], "O88": [4.17, 8.82, 1.79], "O89": [1.47, 7.77, 0.44], "O90": [5.23, 10.69, 0.02], "Zn91": [7.69, 8.19, 7.76], "Zn92": [10.29, 6.86, 8.16], "Zn93": [1.55, 6.1, 4.72], "Zn94": [0.2, 3.35, 3.21], "Zn95": [1.78, 3.77, 0.58], "Zn96": [10.51, 10.23, 7.29], "Zn97": [5.43, 7.18, 9.97], "Zn98": [4.33, 2.7, 6.2], "Zn99": [8.96, 9.74, 2.29], "Zn100": [1.98, 9.57, 5.04], "Zn101": [7.74, 6.07, 6.13], "Zn102": [6.83, 1.35, 2.84], "Zn103": [2.18, 1.23, 9.48], "Zn104": [4.72, 1.74, 0.7], "Zn105": [6.16, 8.3, 2.34], "Al106": [3.06, 4.38, 3.92]}}, "gap_in_hse06_ev": 2.78, "gap_in_r2scan_ev": 1.63, "levels": [{"charges": "+3/+2", "above_valence_edge_in_hse06_ev": null, "below_conduction_edge_in_hse06_ev": null, "notes_on_hse06": ["Here there is no value, as a carrier is spread over the cell at charge +2."]}, {"charges": "+2/+1", "above_valence_edge_in_hse06_ev": null, "below_conduction_edge_in_hse06_ev": null, "notes_on_hse06": ["Here there is no value, as a carrier is spread over the cell at charge +2 and +1."]}], "states_in_hse06": [{"charge": "+3", "unpaired_electrons": 0, "lowest_of_the_charges_tried_at_fermi_levels": "throughout the gap", "formation_energy_in_r2scan_ev": -8.9, "correction_included_in_hse06_ev": 1.4, "bonds_of_the_added_Al": "O at 1.76, O at 1.79, O at 1.83, O at 1.92, O at 2.14 Å", "unpaired_electrons_tried_in_either_method": [0], "starts": {"HSE06": 1, "r²SCAN": 6}, "largest_force_ev_per_angstrom": 0.022, "relaxed_positions_of_atoms_that_moved_over_0.15_angstrom": {"Ga2": [9.85, 1.03, 4.96], "Ga6": [2.42, 6.67, 9.79], "Ga9": [10.23, 4.33, 5.77], "Ga10": [1.43, 1.96, 6.37], "Ga11": [0.97, 4.26, 8.52], "Ga12": [0.06, 6.64, 0.3], "Ga13": [7.26, 2.98, 5.65], "In18": [6.44, 4.52, 12.14], "In21": [1.44, 0.63, 2.11], "In23": [9.68, 1.56, 0.58], "In24": [7.13, 4.66, 8.79], "In26": [0.75, 8.17, 2.75], "In28": [4.02, 5.65, 6.98], "In30": [3.94, 2.92, 3.47], "O35": [9.45, 3.9, 1.79], "O42": [10.73, 9.72, 1.49], "O43": [1.37, 2.51, 8.18], "O44": [3.59, 7.72, 6.7], "O45": [4.05, 5.02, 3.31], "O50": [2.44, 5.38, 5.61], "O52": [2.07, 9.72, 3.13], "O53": [8.48, 4.43, 5.2], "O55": [2.02, 6.6, 2.88], "O56": [0.27, 4.99, -0.62], "O57": [0.12, 4.91, 4.2], "O60": [10.68, 1.32, 3.31], "O61": [8.13, 6.28, 7.9], "O62": [0.61, 8.13, 5.01], "O65": [1.35, 7.42, 8.29], "O67": [0.68, 2.19, 0.88], "O68": [3.55, 1.07, 2.56], "O69": [1.99, 3.71, 2.79], "O73": [5.25, 5.67, 8.7], "O74": [10.68, 2.59, 5.8], "O75": [2.62, 5.11, 8.6], "O76": [1.07, 10.21, 8.66], "O78": [9.12, 2.81, 9.98], "O80": [0.83, 0.24, 6.02], "O83": [2.87, 2.36, 5.31], "O86": [10.16, 6.82, 1.88], "O89": [1.48, 7.74, 0.16], "Zn92": [10.1, 6.9, 8.16], "Zn93": [1.48, 6.91, 6.33], "Zn94": [0.07, 3.18, 2.95], "Zn95": [2.0, 3.76, 0.81], "Zn98": [4.48, 2.57, 6.23], "Zn100": [2.01, 9.75, 5.06], "Zn104": [4.61, 1.69, 0.82], "Al106": [2.0, 5.17, 3.89]}}, {"charge": "+2", "unpaired_electrons": 1, "carriers": "some spread over the cell", "bonds_of_the_added_Al": "O at 1.76, O at 1.79, O at 1.83, O at 1.92, O at 2.14 Å", "atoms_with_most_spin": [{"atom": "Ga11", "spin": 0.03, "from_the_added_atom_angstrom": 4.8, "bonds": "O at 1.83, O at 1.85, O at 1.86, O at 2.06 Å"}], "other_minima": [{"uncorrected_energy_over_this_in_hse06_ev": 0.25, "unpaired_electrons": 1}], "unpaired_electrons_tried_in_either_method": [1], "starts": {"HSE06": 3, "r²SCAN": 16}, "largest_force_ev_per_angstrom": 0.017, "relaxed_positions_of_atoms_that_moved_over_0.15_angstrom": {"Ga2": [9.86, 1.03, 4.96], "Ga6": [2.42, 6.67, 9.78], "Ga9": [10.24, 4.33, 5.77], "Ga10": [1.43, 1.96, 6.36], "Ga11": [0.97, 4.25, 8.52], "Ga12": [0.07, 6.64, 0.3], "Ga13": [7.27, 2.98, 5.64], "In18": [6.44, 4.52, 12.14], "In21": [1.44, 0.63, 2.1], "In23": [9.68, 1.56, 0.57], "In24": [7.15, 4.65, 8.8], "In26": [0.75, 8.18, 2.76], "In28": [4.03, 5.63, 6.97], "In30": [3.94, 2.92, 3.46], "O35": [9.43, 3.89, 1.79], "O42": [10.74, 9.73, 1.48], "O43": [1.38, 2.5, 8.17], "O44": [3.6, 7.7, 6.7], "O45": [4.06, 5.03, 3.3], "O50": [2.44, 5.37, 5.6], "O52": [2.07, 9.72, 3.14], "O53": [8.49, 4.43, 5.2], "O55": [2.02, 6.61, 2.88], "O56": [0.29, 4.97, -0.6], "O57": [0.12, 4.91, 4.19], "O60": [10.69, 1.32, 3.31], "O62": [0.61, 8.12, 5.01], "O65": [1.35, 7.42, 8.29], "O67": [0.68, 2.19, 0.87], "O68": [3.56, 1.07, 2.55], "O69": [1.99, 3.71, 2.78], "O73": [5.26, 5.66, 8.71], "O74": [10.68, 2.58, 5.8], "O75": [2.62, 5.11, 8.59], "O76": [1.07, 10.21, 8.65], "O78": [9.11, 2.81, 9.97], "O80": [0.82, 0.24, 6.0], "O83": [2.87, 2.35, 5.29], "O86": [10.16, 6.82, 1.89], "O89": [1.49, 7.74, 0.17], "Zn92": [10.1, 6.9, 8.16], "Zn93": [1.47, 6.89, 6.34], "Zn94": [0.08, 3.18, 2.94], "Zn95": [1.99, 3.77, 0.79], "Zn98": [4.48, 2.57, 6.22], "Zn100": [2.01, 9.73, 5.07], "Zn104": [4.61, 1.69, 0.81], "Al106": [2.0, 5.17, 3.88]}}, {"charge": "+1", "unpaired_electrons": 0, "carriers": "some spread over the cell", "bonds_of_the_added_Al": "O at 1.74, O at 1.76, O at 1.79, O at 1.80 Å", "other_minima": [{"uncorrected_energy_over_this_in_hse06_ev": 0.63, "unpaired_electrons": 2}], "unpaired_electrons_tried_in_either_method": [0, 2], "starts": {"HSE06": 3, "r²SCAN": 34}, "largest_force_ev_per_angstrom": 0.016, "relaxed_positions_of_atoms_that_moved_over_0.15_angstrom": {"Ga2": [9.85, 1.0, 5.0], "Ga6": [2.41, 6.68, 9.77], "Ga10": [1.41, 1.95, 6.39], "Ga11": [0.96, 4.23, 8.56], "Ga12": [0.07, 6.63, 0.32], "In21": [1.45, 0.61, 2.13], "In23": [9.71, 1.55, 0.56], "In26": [0.77, 8.18, 2.78], "In28": [4.07, 5.58, 6.97], "O42": [10.76, 9.73, 1.5], "O43": [1.38, 2.48, 8.2], "O44": [3.61, 7.66, 6.72], "O50": [2.5, 5.37, 5.54], "O52": [2.09, 9.72, 3.18], "O55": [2.05, 6.59, 2.95], "O56": [0.3, 4.94, -0.56], "O57": [0.04, 4.88, 4.26], "O60": [10.73, 1.31, 3.38], "O62": [0.63, 8.1, 5.03], "O65": [1.34, 7.41, 8.31], "O67": [0.69, 2.22, 0.96], "O68": [3.55, 1.08, 2.58], "O69": [2.02, 3.78, 2.83], "O74": [10.63, 2.56, 5.87], "O75": [2.62, 5.1, 8.56], "O76": [1.09, 10.21, 8.67], "O78": [9.09, 2.82, 10.01], "O80": [0.79, 0.22, 6.03], "O83": [2.82, 2.33, 5.28], "O86": [10.21, 6.82, 1.93], "O89": [1.5, 7.74, 0.2], "Zn92": [10.11, 6.88, 8.18], "Zn93": [1.54, 6.88, 6.37], "Zn94": [0.09, 3.14, 2.93], "Zn95": [1.98, 3.8, 0.81], "Zn98": [4.41, 2.54, 6.23], "Zn100": [2.0, 9.73, 5.11], "Zn104": [4.62, 1.68, 0.82], "Al106": [1.79, 5.18, 3.94]}}]}